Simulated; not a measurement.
{"formula": "GdH2Cl", "space_group": "R-3m", "property": "electric field gradients and quadrupole couplings", "method": {"name": "r²SCAN+rVV10", "program": "dft", "known_error": "In our tests on 74 crystals, none a known magnet or with a U, 83 quadrupole couplings lay typically 10% from the measured ones, but small ones can be far off, and in four salts with nearly degenerate d orbitals Fe's Mössbauer splittings were mostly 1.6 to 3 times too large."}, "notes": ["The gradients are for atoms at rest. Vzz is the tensor's principal value of largest size. A coupling is the size of eQVzz/h, for the isotope's tabulated quadrupole moment Q (Stone, IAEA, INDC(NDS)-0833, 2021). A site's number counts its element's sites in the structure's order.", "Spin–orbit coupling is left out, which can move the gradients at and beside Gd. In our tests it moved some heavy elements' by next to nothing, and Bi's in Bi₂Se₃ by over half.", "The gradient at Gd is less sure than the known error says: in our tests on three metals, Gd's was 0.4 to 1.6 times the measured one.", "The gradients are those of the magnetic state, whose order, uneven filling of the orbitals or slight distortion can give a site a gradient or an asymmetry that the structure's symmetry forbids. Where it makes a site's atoms differ, the largest is given. An NQR line leaves out the hyperfine field of that order, which would split it.", "Our tests had no ²H.", "The remaining notes are on the crystal's structure and ground state.", "The gap in r²SCAN+rVV10 is typically 20 to 30% too narrow, by our tests.", "r²SCAN+rVV10 can choose the wrong magnetic order, or give one to a crystal that really has none."], "values": {"sites": {"Gd": {"Vzz_1e21_V_per_m2": 8.1, "asymmetry": 0.01, "isotope": "155Gd", "quadrupole_coupling_size_MHz": 249, "highest_NQR_line_MHz": 124}, "H1": {"Vzz_1e21_V_per_m2": 0.22, "asymmetry": 0.0, "isotope": "2H", "quadrupole_coupling_size_MHz": 0.015, "highest_NQR_line_MHz": 0.011}, "H2": {"Vzz_1e21_V_per_m2": -0.54, "asymmetry": 0.0, "isotope": "2H", "quadrupole_coupling_size_MHz": 0.037, "highest_NQR_line_MHz": 0.028}, "Cl": {"Vzz_1e21_V_per_m2": -0.122, "asymmetry": 0.02, "Vzz_axis": "along c (towards a neighbouring H)", "isotope": "35Cl", "quadrupole_coupling_size_MHz": 0.241, "highest_NQR_line_MHz": 0.12}}}, "structure": {"cell": {"a": 3.743, "c": 29.326}, "sites": [["Gd", "6c", 0, 0, 0.1109], ["H", "6c", 0, 0, 0.1874], ["H", "6c", 0, 0, 0.4522], ["Cl", "6c", 0, 0, 0.2829]], "relaxed_in": "r²SCAN+rVV10", "starting_structure": "a calculated one, made by putting other elements into a structure from the Materials Project or the Crystallography Open Database and relaxing it with the learned potential PET-OMat"}, "ground_state": {"method": "r²SCAN+rVV10", "program": "dft", "energy_above_hull_meV_per_atom": 0, "magnetic_order": "antiferromagnetic"}, "notes_on_the_results": {"notes": ["By Löwdin's projections, Cl's p orbital along the axis of Vzz holds 1.80 electrons, and the two across it 1.79 each on average. These counts move charge from anions to cations, so they compare only between sites with like neighbours, and to about 0.03 electron. In our tests an imbalance of under 0.2 electron followed the gradient poorly."]}, "run_times": {"this_property": ["r²SCAN+rVV10 single point with electric field gradients (16 atoms, 196 k-points, spin-polarised): 26 s on 16 vCPUs (AMD EPYC).", "r²SCAN+rVV10 single point (16 atoms, 196 k-points, spin-polarised): 16 s on 16 vCPUs (AMD EPYC).", "Together these used 11 vCPU-minutes."]}}